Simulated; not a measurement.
{"formula": "Mg2.25Sn0.75N2", "space_group": "Ia-3", "property": "random alloy", "of": {"alloy": "(Mg1-xSnx)3N2", "x": 0.25}, "method": {"name": "r²SCAN on a special quasirandom cell of 120 atoms, at 0 K and without the entropy of mixing; the gap is HSE06's without spin–orbit coupling, self-consistent on one k-point, plus what a dense mesh adds in the end members, and with degenerate band edges averaged", "program": "The DFT code, and icet 4.0 for the arrangement", "known_error": "In our tests on 150 semiconductors to which it gave 1 to 4 eV, HSE06 missed the measured gap by 0.3 eV on average, and was up to about 1 eV too narrow in ionic ones."}, "notes": ["The distances are means over each shared site's 4 nearest atoms in the structure that is given, and leave out any bond that the cell has formed since.", "The formation energy is relative to hcp Mg, grey Sn and N₂ molecules."], "caution": "Some of these results are doubtful; see the notes after them.", "structure": {"cell": {"a": 10.415}, "sites": [[{"Mg": 0.75, "Sn": 0.25}, "48e", 0.0845, 0.1343, 0.6452], ["N", "8a", 0, 0, 0], ["N", "24d", 0.2974, 0, 0.25]], "relaxed_in": "r²SCAN", "starting_structure": "one between the relaxed Mg3N2 and Sn3N2, both begun in the structure of Mg3N2, which is a calculated one from the Materials Project"}, "values": {"band_gap_eV": 1.22, "band_gap_with_spin_orbit_eV": 1.22, "gap_type": null, "bowing_at_this_x_eV": null, "end_members_gaps_in_this_structure_eV": {"Mg3N2": 2.75}, "mixing_energy_meV_per_atom": 85.1, "interaction_parameter_eV_per_shared_site": 0.756, "formation_energy_eV_per_atom": -0.465, "density_g_per_cm3": 4.06, "volume_Å3_per_atom": 14.04, "volume_above_vegards_law_percent": 2.8, "mean_lengths_of_the_given_structures_bonds_Å": {"Mg–N": 2.25, "Sn–N": 2.49}}, "ground_state": {"method": "r²SCAN", "program": "dft", "energy_above_hull_meV_per_atom": 261}, "notes_on_the_results": {"notes": ["The cell didn't keep the structure that is given, since its atoms moved up to 1.9 Å from their sites and it was strained by 6%, so its values are those of a distorted form.", "The valence top has only 36% of its weight at H and the conduction bottom has only 43% of its weight at Γ, unlike an end member's, so the gap counts as neither direct nor indirect. It may be narrower in a larger cell.", "The bowing has no value, since the end members' structures differ too much.", "Sn3N2 keeps this space group, but differs much from Mg3N2 in its atoms' places or its cell's shape, and the mixing energy and Vegard's law are taken from that form.", "By a learned potential, Sn3N2 would distort in this structure and gain 219 meV per atom. Its energy and volume leave that out, while the alloy's cell was free to distort, so the mixing energy may be too low, and the departure from Vegard's law may be the distortion's.", "Among measured and predicted phases the hull is of Mg3N2 (Ia-3), MgSnN2 (Pna2_1) and Sn, and lies 176 meV per atom below those end members.", "The structure is the supercell's average, in Mg3N2's symmetry, and the atoms lie up to 1.93 Å from its sites. A learned potential took the relaxation's first steps, and DFT finished it."]}, "run_times": {"this_property": ["The learned potential PET-MAD, first guess at the structure, which DFT may not use, 2 runs (40 atoms): 14 s each on 4 vCPUs.", "r²SCAN single point (40 atoms, 3×3×3 k-mesh, spin-polarised): 16 s on 4 vCPUs (Intel Xeon).", "r²SCAN single point (40 atoms, 5×5×5 k-mesh): 24 s on 16 vCPUs (Intel Xeon).", "r²SCAN relaxation (40 atoms, 3×3×3 k-mesh, 5 steps): 5 s on 16 vCPUs (AMD EPYC).", "r²SCAN single point with band energies, 2 runs (40 atoms, 3×3×3 k-mesh): 5 s (bands at 16 k-points) and 9 s (bands at 25 k-points) on 16 vCPUs (AMD EPYC).", "r²SCAN single point, 4 runs (40 atoms): from 7 s (4×4×4 k-mesh, light settings) to 15 s (4×4×4 k-mesh, spin-polarised, light settings) on 16 vCPUs (AMD EPYC), summing to 50 s.", "r²SCAN single point, 3 runs (40 atoms): from 22 s (3×3×3 k-mesh, spin-polarised) to 39 s (24 k-points) on 4 vCPUs (AMD EPYC), summing to 83 s.", "r²SCAN relaxation, 4 runs: from 11 s (40 atoms, 3×3×3 k-mesh, 2 steps) to 2.4 min (120 atoms, 2×2×2 k-mesh, 8 steps) on 16 vCPUs (AMD EPYC), summing to 3.4 min.", "r²SCAN single point with band energies, 4 runs: from 19 s (40 atoms, 4×4×4 k-mesh, bands at 23 k-points) to 2.6 min (120 atoms, 1 k-point, bands at 20 k-points) on 16 vCPUs (AMD EPYC), summing to 4.2 min.", "r²SCAN single point with band energies (40 atoms, 3 k-points, bands at 4 k-points): 16 s on 4 vCPUs (AMD EPYC).", "The learned potential PET-MAD, relaxations of the shaken end members, with the choice of their supercell (120 atoms): 4.1 min on 4 vCPUs (AMD EPYC).", "HSE06 single point with band energies, 2 runs (40 atoms, bands at 4 k-points): 42 s (3×3×3 k-mesh) and 53 s (3 k-points) on 16 vCPUs (AMD EPYC).", "HSE06 single point with band energies (40 atoms, 3×3×3 k-mesh, bands at 4 k-points): 70 s on 32 vCPUs (AMD EPYC).", "icet and the learned potential PET-MAD, search for a special quasirandom structure, and its relaxation to start DFT from (120 atoms): 3.6 min on 4 vCPUs (AMD EPYC).", "r²SCAN relaxation, unconverged (120 atoms, 2×2×2 k-mesh, 15 steps): 4.4 min on 16 vCPUs (AMD EPYC).", "r²SCAN+SOC single point with band energies, 2 runs: 12 s (40 atoms, 3 k-points, bands at 4 k-points) and 1.9 min (120 atoms, 1 k-point, bands at 2 k-points) on 16 vCPUs (AMD EPYC).", "HSE06 single point with unfolded bands (120 atoms, 1 k-point, bands at 4 k-points): 43 min on 16 vCPUs (AMD EPYC).", "Together these used 17 vCPU-hours.", "Its runs, timed or not, include those on its pure end members."]}}